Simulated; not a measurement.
{"formula": "Mg3NiO4", "space_group": "Pm-3m", "property": "lattice thermal conductivity", "of": {"temperature_K": 600}, "method": {"name": "the phonons' Boltzmann equation with three-phonon, four-phonon and isotope scattering but none by spins, and wave-like tunnelling between branches, on forces from r²SCAN+U", "program": "The DFT code, phono3py 4.13 and FourPhonon 1.3, with our own scripts for the force constants", "known_error": "In our test of r²SCAN near 300 K on 44 crystals that are bonded in three dimensions, it lay typically 13% above single crystals' measured values and 50% above polycrystals', and one in ten was off by a factor of 2. None of those was a metal or a magnet, or held hydrogen."}, "notes": ["The crystal is taken as perfectly ordered, and any mixing of its elements on one kind of site, as in a solid solution, would usually lower the conductivity, and greatly if their masses differ widely.", "The conductivity is a mean over directions, for the perfect lattice as it is at 0 K, whether or not that survives to this temperature.", "The force constants were fitted to the forces in 32 randomly displaced supercells, with Born charges found by perturbation theory with PBEsol+U, on the crystal as relaxed in that, with a U of 6.2 eV on Ni.", "The forces are those of the antiferromagnetic state that was calculated, at 0 K. Heat that the spins carry is left out, and so is their scattering of phonons. That scattering would lower the lattice's part, above all where the spins are disordered. In our test at 300 K, MnF₂, MnO and MnTe, and NiO and Fe₂O₃ with a U, came out at 0.7 to 1.4 times their measured conductivities, but Cr₂O₃ at 3.4 times.", "The strongest bonds set the cubic forces' share, which says little of a loosely held atom.", "The carriers' medians are weighted by the heat that each mode carries, and that of the free path needn't be the product of the other two. These medians follow whichever modes still carry the heat, so more scattering can raise them.", "Branches are counted from the lowest at each wavevector.", "The phonons' mesh has 1,331 wavevectors, and a listed mode's share of the heat is that of all its equivalent wavevectors together. The modes nearest Γ also stand for the longer waves that the mesh misses, so their shares, and those of the lowest frequencies, depend on the mesh.", "Tunnelling between branches is in the conductivity, and is left out of the shares of the heat and of the medians.", "The grains' walls are taken to scatter every phonon.", "An element's sites are numbered in the order in which the structure lists them.", "The heat capacity and the diffusivity too are the vibrations' alone.", "Wavevectors q are in the reciprocal axes of the conventional cell.", "The remaining notes are on the crystal's structure and ground state.", "In our tests on oxides of divalent Mn or Ni, the gap in r²SCAN with a U was mostly too narrow, by up to 1.8 eV.", "r²SCAN+U can choose the wrong magnetic order, or give one to a crystal that really has none."], "structure": {"cell": {"a": 4.201}, "sites": [["Mg", "3c", 0, 0.5, 0.5], ["Ni", "1a", 0, 0, 0], ["O", "1b", 0.5, 0.5, 0.5], ["O", "3d", 0.5, 0, 0]], "relaxed_in": "r²SCAN+U (U = 2.4 eV on Ni)", "starting_structure": "a calculated one from the Materials Project"}, "values": {"conductivity_W_per_m_K": 17, "isotopically_pure_conductivity_W_per_m_K": 17, "conductivity_in_100_nm_grains_W_per_m_K": 9.4, "frequency_below_which_heat_is_carried_in_100_nm_grains_cm-1": {"50%": 179, "90%": 410}, "percent_of_heat_by_the_lowest_three_branches_in_100_nm_grains": 56, "lattice_thermal_diffusivity_mm2_per_s": 4.1, "isochoric_heat_capacity_MJ_per_m3_K": 4.15, "heat_carriers": {"median_free_path_nm": 77, "median_speed_km_per_s": 5.2, "median_lifetime_ps": 11, "percent_of_heat_capacity_that_carries_half_the_heat": 0.32}, "frequency_below_which_heat_is_carried_cm-1": {"50%": 89, "90%": 346}, "percent_of_heat_by_frequency_cm-1": {"0 to 50": 25, "50 to 100": 28, "100 to 150": 15, "150 to 200": 7, "200 to 250": 4, "250 to 300": 6, "300 to 350": 6, "350 to 400": 4, "400 to 450": 3, "over 450": 3}, "percent_of_heat_by_branch": {"1": 22, "2": 43, "3": 11, "4": 3, "5": 2, "6": 2, "7 to 24": 18}, "modes_that_carry_the_most_heat": [{"branch": 2, "at": "q = (1/11, 0, 0)", "equivalent_wavevectors": 6, "frequency_cm-1": 40, "speed_km_per_s": 5.5, "lifetime_ps": 140, "percent_of_heat": 12.6}, {"branch": 1, "at": "q = (1/11, 0, 0)", "equivalent_wavevectors": 6, "frequency_cm-1": 40, "speed_km_per_s": 5.5, "lifetime_ps": 140, "percent_of_heat": 12.6}, {"branch": 2, "at": "q = (1/11, 1/11, 0)", "equivalent_wavevectors": 12, "frequency_cm-1": 57, "speed_km_per_s": 5.5, "lifetime_ps": 67, "percent_of_heat": 10.1}, {"branch": 2, "at": "q = (2/11, 1/11, 0)", "equivalent_wavevectors": 24, "frequency_cm-1": 89, "speed_km_per_s": 5.2, "lifetime_ps": 26, "percent_of_heat": 5.5}, {"branch": 3, "at": "q = (1/11, 1/11, 0)", "equivalent_wavevectors": 12, "frequency_cm-1": 90, "speed_km_per_s": 8.5, "lifetime_ps": 9.3, "percent_of_heat": 3.3}, {"branch": 2, "at": "q = (3/11, 1/11, 0)", "equivalent_wavevectors": 24, "frequency_cm-1": 121, "speed_km_per_s": 4.7, "lifetime_ps": 15, "percent_of_heat": 2.3}, {"branch": 1, "at": "q = (2/11, 0, 0)", "equivalent_wavevectors": 6, "frequency_cm-1": 79, "speed_km_per_s": 5.2, "lifetime_ps": 35, "percent_of_heat": 1.9}, {"branch": 2, "at": "q = (2/11, 0, 0)", "equivalent_wavevectors": 6, "frequency_cm-1": 79, "speed_km_per_s": 5.2, "lifetime_ps": 35, "percent_of_heat": 1.9}], "heat_capacity_weighted_anharmonic_linewidth_percent_of_frequency": 2.3, "cubic_forces_at_classical_thermal_displacements_percent_of_harmonic": 21, "four_phonon_percent_of_heat_carrying_phonons_scattering": 12, "tunnelling_percent_of_conductivity": 5}, "ground_state": {"method": "r²SCAN+U", "program": "dft", "energy_above_hull_meV_per_atom": 0, "magnetic_order": "antiferromagnetic"}, "notes_on_the_results": {"notes": ["The conductivity would be 17% higher without four-phonon scattering, and unchanged in the relaxation-time approximation.", "Our own correction for the longest sound waves, which phono3py's mesh samples poorly, gives 16% of the conductivity.", "Tunnelling isn't calculated again for the mean values without four-phonon scattering, with one isotope of each element and in grains, but is held at 0.83 W/(m K).", "By the fitted force constants, the lowest optical mode at Γ is 227 cm⁻¹, with 56% of its kinetic energy on Ni, 30% on Mg and 14% on O; and the lowest mode of the waves that double the cell, at X, is 170 cm⁻¹, moving the atoms mostly across the wavevector, with 73% of its kinetic energy on Ni, 15% on O (15% on O2) and 12% on Mg.", "A separate calculation of its harmonic spectrum, by frozen waves, found no imaginary mode at its own wavevectors."]}, "run_times": {"this_property": ["Drawing of randomly displaced supercells: 1 s on 4 vCPUs (AMD EPYC).", "r²SCAN+U single point, 18 runs (spin-polarised): from 18 s (48 atoms, 2×2×2 k-mesh) to 1.9 min (80 atoms, 4 k-points) on 4 vCPUs, summing to 16 min.", "r²SCAN+U single point, 17 runs (spin-polarised): from 8 s to 31 s (both of those: 64 atoms, 4 k-points) on 16 vCPUs, summing to 4.7 min.", "r²SCAN+U single point (80 atoms, 2×2×2 k-mesh, spin-polarised): 4 s on one H100 GPU.", "PBEsol+U single point, 2 runs (16 atoms, spin-polarised): 6 s (7×7×7 k-mesh) and 8 s (4×4×4 k-mesh) on 4 vCPUs.", "PBEsol+U relaxation (16 atoms, 4×4×4 k-mesh, spin-polarised, 4 steps): 6 s on 4 vCPUs (AMD EPYC 9R45).", "PBEsol+U single point with band energies, 3 runs (16 atoms, 7×7×7 k-mesh, spin-polarised): from 9 s (bands at 34 k-points) to 12 s (bands at 17 k-points) on 4 vCPUs, summing to 32 s.", "PBEsol+U DFPT permittivity and Born charges with their ground state (16 atoms, 4×4×4 k-mesh, 6×6×6 k-mesh for the field's response in a reduced basis, spin-polarised): 29 s on one H100 GPU.", "phono3py and FourPhonon, phonon Boltzmann transport with three-phonon scattering and randomly sampled four-phonon processes, after a fit of force constants to given forces (8 atoms, 1,331 three-phonon q-points): 78 s on 16 vCPUs (AMD EPYC).", "Together these used 2.7 vCPU-hours and 32 s of an H100."]}}